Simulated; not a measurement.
{"formula": "SrLa5In3", "space_group": "P-62m", "property": "magnetic moments under pressure", "method": {"name": "r²SCAN, from cells of slightly less and more volume with the shape and atoms relaxed, at 0 K", "program": "dft", "known_error": "In our tests of r²SCAN on three strongly magnetic metals, the net moment's fall with pressure was within 12% of the measured one in two of them, but three times too small in YFe₂, and in 29 crystals whose d ln m/d ln V was 1 or more, another meta-GGA found no magnetic order in half, and typically differed by a factor of two in the rest."}, "caution": "The crystal's structure or ground state is in some doubt; see the notes after the results.", "values": {"log_moment_slope_with_log_volume": 0.68, "hydrostatic_bulk_modulus_GPa": 39.1}, "structure": {"cell": {"a": 9.884, "c": 7.169}, "sites": [["Sr", "2e", 0, 0, 0.247], ["La", "3f", 0.3434, 0, 0], ["La", "3g", 0.6694, 0, 0.5], ["La", "4h", "1/3", "2/3", 0.2731], ["In", "3f", 0.6722, 0, 0], ["In", "3g", 0.3359, 0, 0.5]], "relaxed_in": "r²SCAN", "starting_structure": "a calculated one from the Alexandria database"}, "ground_state": {"method": "r²SCAN", "program": "dft", "energy_above_hull_meV_per_atom": 1, "magnetic_order": "ferromagnetic"}, "notes_on_the_results": {"notes": ["With 2% less and more volume (steps of 0.02 in ln V), and the shape and atoms relaxed, in the same magnetic order, the pressure changes by +0.81 and −0.75 GPa, which is a bulk modulus of 39.1 GPa. Each 1% of volume changes a by 0.30% and c by 0.39%.", "The integral of the spin density's size, which is 0.27 μB per atom, changes by −1.43% when squeezed and by +1.28% when stretched, so d ln m/d ln V is 0.68. The net moment changes by −0.016 and +0.013 μB per formula unit.", "The remaining notes are on the crystal's structure and ground state.", "The crystal's relaxation began in space group P6_3/mcm with 18 atoms in the primitive cell, and didn't keep that symmetry.", "DFT often gives a metal weak moments that the real one lacks, so this one's may not be real."]}, "run_times": {"this_property": ["r²SCAN relaxation in a fixed cell, 5 runs (36 atoms, 100 k-points, spin-polarised): from 93 s (1 step) to 14 min (4 steps) on 16 vCPUs, summing to 32 min."]}}